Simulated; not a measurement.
{"formula": "Sr2YNbO6", "space_group": "C2/m", "property": "Bader charges", "method": {"name": "r²SCAN, with Bader's analysis of the density", "program": "our DFT code", "known_error": "In our tests on over 100 crystals, our DFT code's and VASP's mean charges of an element differed by 0.01 e in the median, and by about 0.3 e at most, in perchlorates, where our DFT code's match a calculation with all the electrons."}, "notes": ["A Bader charge is not an oxidation state: in a salt it's usually smaller, and in an alloy it also counts how the atoms share the space.", "Our own script averages the atoms' charges, and gives any maximum of the density on a bond between two like atoms of a non-metal or metalloid to those atoms.", "The remaining notes are on the crystal's structure and ground state.", "In a wide-gap oxide of Ti, V, Nb, Ta, Mo or W, the gap in r²SCAN is typically 0 to 15% below the measured edge of absorption, by our tests."], "values": {"mean_charges_e": {"Sr": 1.62, "Y": 2.21, "Nb": 2.88, "O": -1.39}, "mean_basin_volumes_Å3": {"Sr": 16.8, "Y": 12.0, "Nb": 8.8, "O": 14.5}}, "structure": {"cell": {"a": 10.048, "b": 5.847, "c": 5.879, "beta": 125.05}, "sites": [["Sr", "4i", 0.2481, 0, 0.7348], ["Y", "2a", 0, 0, 0], ["Nb", "2d", 0, 0.5, 0.5], ["O", "4i", 0.2665, 0, 0.1773], ["O", "8j", 0.0499, 0.2616, 0.3163]], "relaxed_in": "r²SCAN", "starting_structure": "a calculated one from the Alexandria database"}, "ground_state": {"method": "r²SCAN", "program": "our DFT code", "energy_above_hull_meV_per_atom": 8, "magnetic_order": "none"}, "notes_on_the_results": {"notes": ["The remaining notes are on the crystal's structure and ground state.", "The crystal lies 8 meV per atom above another structure of this formula, a measured one (COD 2100265) in space group P2_1/c."]}, "run_times": {"this_property": ["Our DFT code, r²SCAN single point with Bader charges (10 atoms, 300 k-points): 18 s on 4 vCPUs (AMD EPYC)."]}}